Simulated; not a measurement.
{"formula": "Y2C", "space_group": "R-3m", "property": "relaxed structure and ground state", "method": {"name": "r²SCANh", "program": "dft", "in_general": "The crystal is relaxed with density functional theory in a plane-wave PAW code, using r²SCANh, a hybrid of r²SCAN with a tenth of exact exchange, with spin. DFT starts from a learned potential's guess (PET-MAD or PET-OMat) where that lies near the starting structure, and from the starting structure too where the guess goes far. A few collinear magnetic orders are tried wherever a moment survives, and the relaxation keeps the starting symmetry unless such an order lowers it. All this is at 0 K, for perfectly ordered crystals, without zero-point energy, spin–orbit coupling, a Hubbard U or long-range dispersion forces. Here r²SCAN relaxes each crystal first and searches its magnetic orders. r²SCANh then relaxes it again on a coarser k-mesh, and its energy is corrected to the usual mesh by the change that r²SCAN shows between the two. That leaves an error of about 2 meV per atom in an insulator, and up to 20 in a metal. Where both functionals give a crystal no moments and a gap of over 0.15 eV, and r²SCAN shows that the coarser mesh displaces its structure, that is corrected in the same way."}, "notes": ["r²SCANh began from r²SCAN's result, and ran on a coarser k-mesh. Its energy is corrected to the usual mesh by the change that r²SCAN shows between the two, which in a metal leaves it uncertain by 5 to 20 meV per atom."], "values": {"volume_Å3_per_atom": 23.19, "density_g_per_cm3": 4.53, "formation_energy_eV_per_atom": -0.418, "band_gap_eV": 0.0, "magnetic_order": "ferromagnetic", "net_spin_moment_μB_per_formula_unit": 0.35, "largest_atomic_spin_moment_μB": 0.03}, "structure": {"cell": {"a": 3.619, "c": 18.404}, "sites": [["Y", "6c", 0, 0, 0.2606], ["C", "3a", 0, 0, 0]], "relaxed_in": "r²SCANh", "starting_structure": "a measured one from the Crystallography Open Database", "before_relaxation": {"space_group": "R-3m", "cell": {"a": 3.625, "c": 17.964}, "sites": [["Y", "6c", 0, 0, 0.2579], ["C", "3a", 0, 0, 0]]}}, "measured": ["Measured at an unlisted temperature: a = 3.625 Å and c = 17.964 Å (Maehlen et al., Journal of Alloys and Compounds 351, 151, 2003; COD 1531888). The relaxed volume is 2.1% larger. In the measured cell, the relaxed fractional coordinates put every atom within 0.05 Å of its measured place."], "notes_on_the_results": {"notes": ["Relaxed Y₂C: space group R-3m, 3 atoms in the primitive cell, 23.19 Å³ per atom, 4.53 g/cm³", "Neighbours: Y has 3 C at 2.48 Å and 9 Y (3 at 3.40 and 6 at 3.62 Å). C has 6 Y at 2.48 Å [CY₆ octahedron, angles 86 to 94°].", "The strongest bonds, judged by their lengths, form layers, and the shortest contact between those is Y–Y at 4.04 Å.", "Formation energy: −0.418 eV per atom, from hcp Y (space group P6_3/mmc, ferromagnetic in the lowest state that our search found in r²SCANh, unlike the real metal; the moments lower it by about 75 meV per atom) and graphite (space group P6_3/mmc).", "Magnetism: ferromagnetic, with a net moment of 0.35 μB per formula unit (μ₀M = 0.059 T). The moments within atomic spheres, whose radii are about 0.4 of each atom's shortest bond and so grow with it, are Y 0.03 μB. This order is the lowest that a search in r²SCAN found from seven collinear starts.", "r²SCAN had relaxed the crystal to 23.18 Å³ per atom.", "Band gap (r²SCANh): none, so it is a metal."]}, "run_times": {"this_calculation": ["r²SCAN single point, 12 runs: from 4 s (3 atoms, 196 k-points, spin-polarised) to 19 s (3 atoms, 500 k-points, spin-polarised, light settings) on 4 vCPUs, summing to 1.7 min.", "r²SCAN relaxation, 2 runs (3 atoms): 4 s (500 k-points, 4 steps) and 9 s (578 k-points, spin-polarised, 6 steps) on 4 vCPUs (AMD EPYC).", "r²SCAN relaxation, 2 runs (3 atoms, 2,916 k-points, 4 steps): 6 s and 8 s (spin-polarised) on 16 vCPUs (AMD EPYC).", "r²SCANh single point, 2 runs (3 atoms, 432 k-points): 32 s and 43 s (spin-polarised) on 16 vCPUs (Intel Xeon).", "r²SCANh relaxation (3 atoms, 432 k-points, spin-polarised, 4 steps): 2.3 min on 16 vCPUs (AMD EPYC).", "Together these used 69 vCPU-minutes."]}}